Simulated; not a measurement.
{"material": "amorphous Ta₈₀Sr₂₀ oxide", "family": "amorphous high-κ oxides", "design": {"base": "Ta", "second": "Sr", "second_percent": 20, "third": null, "third_percent": 0, "fourth": null, "fourth_percent": 0, "nitrogen": 0}, "nominal_atomic_percent": {"O": 68.75, "Sr": 6.25, "Ta": 25.0}, "method": "One cell of this glass, which learned potentials quenched from the melt and DFT then relaxed. One cell's values scatter about the glass's. Springs kept the hot anions from pairing. So fast a quench leaves more disorder than a real glass has, and the composition may really crystallise or unmix. VASP then calculated the cells in r²SCAN+rVV10 at one k-point, without spin. A cell counts as relaxed if no force is over 0.15 eV/Å. A learned potential proposes how the ions follow a strain or a field, and directions in which it slides are pinned. That can leave one cell's modulus a fifth too high. The moduli are Voigt's averages, an upper bound. Neighbours are counted within 1.32 times the cation's usual distance to its three nearest anions, and their means are over the cations. The mean bond length averages each kind of bond's median. The formation energy is from the elements' crystals and molecules, whose runs had their own cutoff and k-meshes, with no correction. The electrons' responses are plain r²SCAN's. The spectrum is of independent electrons on a finer mesh, with the empty bands raised by HSE06's shift. Tauc's line is fitted where α is 30,000 to 200,000 per cm, and no gap is given where it ends well below the cells' lowest transitions. The index is at 633 nm, from ε∞ in a finite field, with that spectrum's dispersion.", "check_against_measurements": {"summary": "Against measurements on dense films and bulk glasses of oxides and oxynitrides, this method's mean error, and its root-mean-square error in a change, were: density 1% low and 5% (45 cases); Young's modulus 18% low and 21% (29 cases); index 1% high and 3% (34 cases); dielectric constant κ 3% low and 37% (76 cases); Tauc gap 13% low and 23% (31 cases, and 1 with no value). Over amorphous materials of all sorts, they were 1% high and 2% for 50 bond lengths, and 1% high and 13% for 53 coordination numbers. No formation energy or thermal conductivity was compared.", "properties": {"density": {"bar": "met", "least_change_taken_as_resolved": "12%"}, "Young's modulus": {"bar": "missed, with an error in a change of 21% (23% among films), against a bar of 11% and 64% for predicting no change", "least_change_taken_as_resolved": "26%"}, "refractive index": {"bar": "missed, with an error in a change of 4.1% among films, against a bar of 3.5% and 19% for predicting no change", "least_change_taken_as_resolved": "7%"}, "dielectric constant κ": {"bar": "missed, with an error in a change of 37% (45% among films), against a bar of 15% and 90% for predicting no change", "least_change_taken_as_resolved": "57%"}, "Tauc gap": {"bar": "missed, with an error in a change of 23%, against a bar of 9% and 39% for predicting no change", "least_change_taken_as_resolved": "26%"}, "mean bond length": {"bar": "missed, with an error in a change of 2.7% among films, against a bar of 2% and 22% for predicting no change", "least_change_taken_as_resolved": "4%"}, "mean coordination number": {"bar": "missed, with an error in a change of 13% (15% among films), against a bar of 10% and 69% for predicting no change", "least_change_taken_as_resolved": "17%"}}}, "atoms_in_the_cell": {"O": 66, "Sr": 6, "Ta": 24}, "density_g_per_cm3": 6.987, "youngs_modulus_gpa": 60.162, "mean_coordination": 6.0, "mean_bond_length_angstrom": 2.117, "formation_energy_ev_per_atom": -3.098, "static_dielectric_constant": 18.849, "refractive_index": 2.008, "tauc_gap_ev": 4.667, "bulk_modulus_gpa": 61.547, "shear_modulus_gpa": 22.498, "electronic_dielectric_constant": 3.876, "hse06_gap_between_levels_at_gamma_ev": 4.579, "failures": [], "structure_from_the_learned_potential": {"cubic_cell_side_angstrom": 11.309, "positions_angstrom": {"O": [[3.433, 10.002, 4.861], [5.581, 0.179, 9.435], [10.722, 6.489, 3.737], [3.358, 8.855, 2.281], [2.361, 7.367, 8.937], [0.759, 11.163, 4.13], [7.214, 9.12, 9.666], [5.913, 3.412, 6.498], [8.678, 6.594, 10.062], [8.146, 4.693, 6.935], [4.98, 3.269, 8.787], [3.295, 4.974, 7.489], [2.439, 6.193, 3.255], [3.304, 0.177, 2.586], [7.25, 1.586, 0.055], [5.739, 7.78, 6.674], [3.697, 3.265, 5.161], [2.267, 2.641, 3.252], [0.041, 4.115, 2.557], [8.63, 3.795, 1.395], [8.561, 1.258, 2.993], [8.518, 0.106, 9.348], [1.6, 1.48, 0.39], [9.532, 9.814, 7.807], [4.285, 9.631, 7.484], [6.092, 0.661, 2.161], [5.491, 6.43, 2.121], [11.111, 1.537, 2.298], [9.021, 4.212, 4.163], [10.162, 5.786, 0.836], [0.468, 7.128, 6.367], [2.893, 7.204, 5.909], [9.98, 3.988, 9.96], [4.967, 7.778, 4.153], [10.628, 0.069, 11.022], [2.017, 2.652, 6.907], [5.833, 3.582, 1.494], [6.673, 10.727, 4.398], [7.13, 8.818, 2.565], [7.126, 4.329, 10.23], [1.947, 4.114, 0.57], [10.477, 1.064, 8.082], [9.658, 0.143, 5.698], [1.211, 4.862, 5.385], [7.803, 7.71, 4.999], [8.213, 10.522, 0.89], [10.269, 8.884, 10.012], [11.274, 2.267, 4.954], [3.076, 10.462, 11.199], [9.523, 10.313, 3.45], [3.317, 6.74, 0.389], [7.925, 2.371, 8.282], [5.652, 10.18, 0.242], [8.447, 2.225, 5.942], [0.666, 5.259, 8.507], [6.605, 2.768, 3.795], [7.022, 11.121, 7.004], [1.048, 10.041, 1.661], [1.108, 10.549, 9.456], [6.665, 5.521, 4.936], [4.327, 1.233, 6.898], [8.678, 7.371, 7.414], [6.269, 5.777, 8.115], [8.162, 6.237, 2.537], [1.189, 8.53, 4.074], [4.311, 1.71, 0.209]], "Sr": [[4.266, 8.659, 10.003], [10.451, 3.585, 7.597], [4.361, 4.086, 11.087], [4.852, 1.095, 4.308], [9.866, 8.93, 5.546], [0.957, 6.118, 10.851]], "Ta": [[8.843, 4.886, 10.965], [7.278, 11.07, 10.747], [2.093, 10.124, 3.339], [4.398, 0.121, 0.969], [1.078, 6.741, 4.564], [7.151, 2.441, 1.775], [1.658, 3.094, 5.083], [3.728, 7.065, 2.16], [4.227, 8.465, 5.724], [9.755, 5.16, 2.662], [5.301, 11.187, 7.696], [7.478, 3.661, 5.154], [6.779, 3.879, 8.374], [7.678, 10.677, 2.9], [6.825, 7.21, 3.401], [10.551, 10.789, 9.224], [7.179, 6.518, 6.573], [1.212, 2.86, 1.734], [1.191, 11.032, 0.077], [8.706, 0.763, 7.23], [8.75, 8.253, 9.132], [3.95, 3.247, 7.049], [1.854, 6.285, 7.583], [10.318, 0.8, 3.842]]}}, "structure_relaxed_by_dft": {"cubic_cell_side_angstrom": 11.208, "positions_angstrom": {"O": [[3.278, 9.908, 4.726], [5.588, 0.067, 9.288], [10.552, 6.462, 3.869], [3.322, 8.694, 2.229], [2.376, 7.465, 8.909], [0.622, 11.151, 3.7], [7.454, 8.897, 9.707], [5.761, 3.518, 6.406], [9.063, 6.379, 10.072], [8.026, 4.628, 6.855], [4.871, 3.281, 8.692], [3.16, 4.987, 7.594], [2.471, 6.137, 3.323], [3.231, 0.073, 2.396], [7.197, 1.526, 0.009], [5.679, 7.72, 6.614], [3.521, 3.556, 5.075], [2.272, 2.434, 3.234], [0.456, 4.217, 3.245], [8.476, 3.745, 1.462], [8.328, 1.251, 2.994], [8.5, 0.078, 9.201], [1.568, 1.381, 0.621], [9.623, 9.58, 7.778], [4.242, 9.61, 7.31], [5.935, 0.645, 2.092], [5.588, 6.27, 2.102], [10.668, 2.005, 2.284], [8.931, 4.048, 4.161], [10.382, 5.275, 0.97], [0.485, 7.294, 6.372], [2.882, 7.167, 5.86], [9.914, 3.569, 9.895], [4.946, 7.675, 4.051], [10.578, 0.009, 10.902], [1.914, 2.689, 6.749], [5.643, 3.522, 1.339], [6.342, 10.625, 4.373], [7.012, 8.729, 2.504], [7.175, 4.298, 10.134], [1.721, 4.145, 0.631], [10.385, 1.103, 7.95], [9.59, 0.165, 5.644], [1.096, 4.97, 5.693], [7.74, 7.712, 4.99], [8.178, 10.443, 0.944], [10.513, 8.732, 9.937], [11.129, 2.221, 4.986], [3.092, 10.233, 10.966], [9.295, 10.255, 3.463], [3.376, 6.561, 0.439], [7.714, 2.304, 8.164], [5.672, 9.993, 0.194], [8.185, 2.121, 5.807], [0.525, 5.47, 8.609], [6.385, 2.806, 3.685], [7.027, 10.869, 6.921], [1.027, 9.675, 1.446], [1.206, 10.683, 9.24], [6.646, 5.529, 4.835], [4.313, 1.322, 6.741], [8.711, 7.209, 7.377], [6.238, 5.809, 8.119], [8.349, 6.232, 2.56], [1.071, 8.473, 4.023], [4.207, 1.634, 0.03]], "Sr": [[4.457, 8.462, 9.785], [10.513, 3.609, 7.537], [4.059, 4.038, 10.923], [4.54, 1.203, 4.14], [9.845, 8.85, 5.455], [0.896, 6.519, 10.869]], "Ta": [[8.925, 4.628, 10.901], [7.292, 10.89, 10.642], [2.001, 9.949, 3.168], [4.366, 0.062, 0.824], [1.073, 6.667, 4.597], [6.992, 2.429, 1.7], [1.503, 3.264, 4.881], [3.804, 6.922, 2.212], [4.202, 8.433, 5.606], [9.805, 5.006, 2.794], [5.286, 11.135, 7.525], [7.274, 3.615, 5.087], [6.654, 3.897, 8.32], [7.452, 10.582, 2.918], [6.866, 7.092, 3.349], [10.537, 10.728, 9.064], [7.16, 6.496, 6.522], [1.113, 2.856, 1.8], [1.242, 10.874, 0.013], [8.574, 0.798, 7.172], [8.972, 8.045, 9.104], [3.775, 3.298, 6.945], [1.769, 6.356, 7.597], [10.101, 0.86, 3.834]]}}, "run_times": ["melt and quench on the learned potential PET-MAD-S 1.6 (with VASP's single points, to correct its pressure), 6 runs (96 atoms): 5,537 to 16,046 s each on 4 vCPUs (AMD EPYC).", "r²SCAN+rVV10 relaxation in VASP, 6 runs (96 atoms): 349 to 3,327 s each on 16 vCPUs (AMD EPYC, Intel Xeon).", "r²SCAN response to a field in VASP, 4 runs (96 atoms): 2,451 to 2,763 s each on 16 vCPUs (AMD EPYC).", "r²SCAN+rVV10 force constants in VASP, 4 runs (96 atoms): 574 to 793 s each on 16 vCPUs (AMD EPYC).", "r²SCAN+rVV10 elastic constants in VASP, 5 runs (96 atoms): 761 to 1,449 s each on 16 vCPUs (AMD EPYC, Intel Xeon).", "HSE06 levels in VASP, 4 runs (96 atoms): 266 to 360 s each on 16 vCPUs (AMD EPYC, Intel Xeon).", "r²SCAN optical spectrum in VASP, 4 runs (96 atoms): 603 to 1,015 s each on 16 vCPUs (AMD EPYC, Intel Xeon).", "r²SCAN response to a field in VASP (again, by damped steps, as the Born charges had missed their sum rule) (96 atoms): 5,346 s on 16 vCPUs (AMD EPYC).", "r²SCAN+rVV10 elastic constants in VASP, with no result: 1,889 s on 16 vCPUs (AMD EPYC)."]}